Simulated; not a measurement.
{"material": "amorphous PTaO₅ on 4H-SiC", "family": "amorphous insulators on GaN and silicon carbide", "design": {"channel": "4H-SiC", "host": "P", "guest": "Ta", "share": 0.5, "nitrogen": 0}, "what": "one periodic stack of amorphous PTaO₅ and 4H-SiC(0001), with two interfaces", "formula": "Ta14C120H24O82P14Si120", "method": "Quenched from the melt with the learned potential PET-MAD, and partly relaxed in r²SCAN with the channel's inner planes held. The barriers use this stack's line-up, HSE06 edges for the channel, and dielectric-dependent PBE0 edges for the vibrating glass. The channel is two mirrored halves, whose backs are capped with hydrogen and face each other across a gap.", "check_against_measurements": {"summary": "Barriers for holes were compared with 18 photoemission values from three groups, mostly of simple oxides on GaN. A change of insulator within one group's values was 0.63 eV off, against 1.03 eV for predicting no change, but among the metal oxides alone it was hardly better than predicting no change. Barriers for electrons failed the same check (1.6 eV off, no better than no change), and oxynitrides, the interface's own dipole and the other properties are unchecked.", "properties": {"barrier for holes": {"bar": "missed, with an error in a change of 0.63 eV, where 0.5 was allowed and predicting no change gives 1.03", "least_change_taken_as_resolved": "0.65 eV"}}, "failed": {"barrier for electrons": "an error in a change of 1.63 eV, against a bar of 0.50 and 1.60 for predicting no change"}}, "known_limit": "Against 12 measured cases on GaN and SiC, ten of this method's conduction edges were within about 0.8 eV, as often high as low. MgO's was about 3 eV too low, and that of an oxide of Al and Ti 1.5 eV too high. So a change in the barrier for electrons between insulators was no better than predicting none.", "caveats": ["By our own rule, a cell is partly crystallised if its cations' strongest Bragg peak is over half a perfect crystal's. Glassy ones have 0.15 to 0.4 of it, and some lie between.", "The hybrid's gaps of these glasses can miss those of real films by about 2 eV either way. Silica's is 9.9 eV against a measured 8.9 (Afanas'ev and Stesmans, 2000), and MgO's barriers on GaN are 2.3 eV for holes and 0.1 for electrons, against a measured 1.2 and 2.8 (Supardan and colleagues, 2019)."], "quench_ps": 13.8, "partly_crystallised": false, "strongest_bragg_peak_of_the_cations": 0.229, "barriers_ev": {"electrons": 0.958, "holes": 2.311}, "r2scan_gap_at_one_k_point_ev": 2.555, "largest_force_left_ev_angstrom": 0.942, "structure_from_learned_potential": {"lattice_angstrom": [[9.228, 5.328, 0.0], [-9.228, 5.328, 0.0], [0.0, 0.0, 47.96]], "sites_fractional": [["Si", 0.9976, 0.5014, 0.5711], ["Si", 0.1624, 0.827, 0.5707], ["Si", 0.996, 0.9931, 0.5715], ["Si", 0.1661, 0.3349, 0.5744], ["Si", 0.3266, 0.6678, 0.5717], ["Si", 0.3351, 0.1719, 0.5722], ["Si", 0.5005, 0.501, 0.5699], ["Si", 0.6599, 0.8333, 0.5698], ["Si", 0.4927, 0.0001, 0.5736], ["Si", 0.6622, 0.3342, 0.5712], ["Si", 0.8297, 0.6691, 0.5695], ["Si", 0.8291, 0.1625, 0.5725], ["C", 0.1624, 0.6637, 0.5566], ["C", 0.329, 0.0004, 0.5594], ["C", 0.1626, 0.1659, 0.5607], ["C", 0.33, 0.4998, 0.5595], ["C", 0.4937, 0.8348, 0.5585], ["C", 0.4981, 0.3337, 0.5568], ["C", 0.6642, 0.6688, 0.5571], ["C", 0.8326, 0.9991, 0.5584], ["C", 0.6634, 0.1652, 0.5598], ["C", 0.8303, 0.5008, 0.5586], ["C", 0.9985, 0.8324, 0.5575], ["C", 0.9975, 0.3314, 0.5603], ["Si", 0.1662, 0.6662, 0.5184], ["Si", 0.3331, 0.0003, 0.5195], ["Si", 0.1659, 0.1668, 0.5198], ["Si", 0.3319, 0.4995, 0.5195], ["Si", 0.4983, 0.8339, 0.5191], ["Si", 0.4997, 0.333, 0.5185], ["Si", 0.6661, 0.6669, 0.5183], ["Si", 0.8337, 0.0002, 0.5189], ["Si", 0.6657, 0.1659, 0.5196], ["Si", 0.8328, 0.5002, 0.5189], ["Si", 0.0, 0.8335, 0.5184], ["Si", 0.0, 0.3329, 0.5197], ["C", 0.1667, 0.5, 0.5059], ["C", 0.3333, 0.8333, 0.5059], ["C", 0.1667, 1.0, 0.5059], ["C", 0.3333, 0.3333, 0.5059], ["C", 0.5, 0.6667, 0.5059], ["C", 0.5, 0.1667, 0.5059], ["C", 0.6667, 0.5, 0.5059], ["C", 0.8333, 0.8333, 0.5059], ["C", 0.6667, 1.0, 0.5059], ["C", 0.8333, 0.3333, 0.5059], ["C", 0.0, 0.6667, 0.5059], ["C", 0.0, 0.1667, 0.5059], ["Si", 0.1667, 0.5, 0.4664], ["Si", 0.3333, 0.8333, 0.4664], ["Si", 0.1667, 1.0, 0.4664], ["Si", 0.3333, 0.3333, 0.4664], ["Si", 0.5, 0.6667, 0.4664], ["Si", 0.5, 0.1667, 0.4664], ["Si", 0.6667, 0.5, 0.4664], ["Si", 0.8333, 0.8333, 0.4664], ["Si", 0.6667, 1.0, 0.4664], ["Si", 0.8333, 0.3333, 0.4664], ["Si", 0.0, 0.6667, 0.4664], ["Si", 0.0, 0.1667, 0.4664], ["C", 0.1667, 0.6667, 0.4532], ["C", 0.3333, 0.0, 0.4532], ["C", 0.1667, 0.1667, 0.4532], ["C", 0.3333, 0.5, 0.4532], ["C", 0.5, 0.8333, 0.4532], ["C", 0.5, 0.3333, 0.4532], ["C", 0.6667, 0.6667, 0.4532], ["C", 0.8333, 0.0, 0.4532], ["C", 0.6667, 0.1667, 0.4532], ["C", 0.8333, 0.5, 0.4532], ["C", 0.0, 0.8333, 0.4532], ["C", 0.0, 0.3333, 0.4532], ["Si", 0.1667, 0.6667, 0.4139], ["Si", 0.3333, 0.0, 0.4139], ["Si", 0.1667, 0.1667, 0.4139], ["Si", 0.3333, 0.5, 0.4139], ["Si", 0.5, 0.8333, 0.4139], ["Si", 0.5, 0.3333, 0.4139], ["Si", 0.6667, 0.6667, 0.4139], ["Si", 0.8333, 0.0, 0.4139], ["Si", 0.6667, 0.1667, 0.4139], ["Si", 0.8333, 0.5, 0.4139], ["Si", 0.0, 0.8333, 0.4139], ["Si", 0.0, 0.3333, 0.4139], ["C", 1.0, 0.5, 0.4009], ["C", 0.1667, 0.8333, 0.4009], ["C", 0.0, 0.0, 0.4009], ["C", 0.1667, 0.3333, 0.4009], ["C", 0.3333, 0.6667, 0.4009], ["C", 0.3333, 0.1667, 0.4009], ["C", 0.5, 0.5, 0.4009], ["C", 0.6667, 0.8333, 0.4009], ["C", 0.5, 1.0, 0.4009], ["C", 0.6667, 0.3333, 0.4009], ["C", 0.8333, 0.6667, 0.4009], ["C", 0.8333, 0.1667, 0.4009], ["Si", 1.0, 0.5, 0.3614], ["Si", 0.1667, 0.8333, 0.3614], ["Si", 0.0, 0.0, 0.3614], ["Si", 0.1667, 0.3333, 0.3614], ["Si", 0.3333, 0.6667, 0.3614], ["Si", 0.3333, 0.1667, 0.3614], ["Si", 0.5, 0.5, 0.3614], ["Si", 0.6667, 0.8333, 0.3614], ["Si", 0.5, 1.0, 0.3614], ["Si", 0.6667, 0.3333, 0.3614], ["Si", 0.8333, 0.6667, 0.3614], ["Si", 0.8333, 0.1667, 0.3614], ["C", 0.1667, 0.6667, 0.3482], ["C", 0.3333, 0.0, 0.3482], ["C", 0.1667, 0.1667, 0.3482], ["C", 0.3333, 0.5, 0.3482], ["C", 0.5, 0.8333, 0.3482], ["C", 0.5, 0.3333, 0.3482], ["C", 0.6667, 0.6667, 0.3482], ["C", 0.8333, 0.0, 0.3482], ["C", 0.6667, 0.1667, 0.3482], ["C", 0.8333, 0.5, 0.3482], ["C", 0.0, 0.8333, 0.3482], ["C", 0.0, 0.3333, 0.3482], ["H", 0.1667, 0.6667, 0.3259], ["H", 0.3333, 0.0, 0.3259], ["H", 0.1667, 0.1667, 0.3259], ["H", 0.3333, 0.5, 0.3259], ["H", 0.5, 0.8333, 0.3259], ["H", 0.5, 0.3333, 0.3259], ["H", 0.6667, 0.6667, 0.3259], ["H", 0.8333, 0.0, 0.3259], ["H", 0.6667, 0.1667, 0.3259], ["H", 0.8333, 0.5, 0.3259], ["H", 0.0, 0.8333, 0.3259], ["H", 0.0, 0.3333, 0.3259], ["Si", 0.0027, 0.5025, 0.9999], ["Si", 0.169, 0.8403, 0.0003], ["Si", 0.0036, 0.0012, 0.0003], ["Si", 0.1678, 0.3363, 0.0006], ["Si", 0.3307, 0.6699, 0.0003], ["Si", 0.3321, 0.1672, 0.0008], ["Si", 0.5015, 0.5115, 0.9977], ["Si", 0.6677, 0.8344, 0.9983], ["Si", 0.5046, 0.0024, 0.9996], ["Si", 0.6644, 0.3335, 0.0006], ["Si", 0.8355, 0.6654, 0.0002], ["Si", 0.8335, 0.1671, 0.9998], ["C", 0.1656, 0.6716, 0.0132], ["C", 0.3377, 0.0032, 0.0133], ["C", 0.1669, 0.1692, 0.0135], ["C", 0.3336, 0.5034, 0.013], ["C", 0.5013, 0.8342, 0.0126], ["C", 0.4983, 0.3387, 0.0116], ["C", 0.67, 0.6699, 0.0124], ["C", 0.835, 0.0003, 0.0121], ["C", 0.668, 0.1687, 0.0134], ["C", 0.8337, 0.4987, 0.013], ["C", 0.0003, 0.8341, 0.0134], ["C", 0.0, 0.3341, 0.013], ["Si", 0.1665, 0.6678, 0.0525], ["Si", 0.3344, 0.0003, 0.0526], ["Si", 0.1665, 0.1673, 0.0527], ["Si", 0.3338, 0.5006, 0.0523], ["Si", 0.5003, 0.8334, 0.0521], ["Si", 0.4995, 0.3348, 0.0519], ["Si", 0.6671, 0.6674, 0.052], ["Si", 0.8335, 0.9996, 0.052], ["Si", 0.6669, 0.167, 0.0526], ["Si", 0.8335, 0.4996, 0.0525], ["Si", 0.9997, 0.8332, 0.0526], ["Si", 0.9998, 0.3333, 0.0524], ["C", 0.1667, 0.5, 0.0655], ["C", 0.3333, 0.8333, 0.0655], ["C", 0.1667, 1.0, 0.0655], ["C", 0.3333, 0.3333, 0.0655], ["C", 0.5, 0.6667, 0.0655], ["C", 0.5, 0.1667, 0.0655], ["C", 0.6667, 0.5, 0.0655], ["C", 0.8333, 0.8333, 0.0655], ["C", 0.6667, 1.0, 0.0655], ["C", 0.8333, 0.3333, 0.0655], ["C", 0.0, 0.6667, 0.0655], ["C", 0.0, 0.1667, 0.0655], ["Si", 0.1667, 0.5, 0.105], ["Si", 0.3333, 0.8333, 0.105], ["Si", 0.1667, 1.0, 0.105], ["Si", 0.3333, 0.3333, 0.105], ["Si", 0.5, 0.6667, 0.105], ["Si", 0.5, 0.1667, 0.105], ["Si", 0.6667, 0.5, 0.105], ["Si", 0.8333, 0.8333, 0.105], ["Si", 0.6667, 1.0, 0.105], ["Si", 0.8333, 0.3333, 0.105], ["Si", 0.0, 0.6667, 0.105], ["Si", 0.0, 0.1667, 0.105], ["C", 0.1667, 0.6667, 0.1181], ["C", 0.3333, 0.0, 0.1181], ["C", 0.1667, 0.1667, 0.1181], ["C", 0.3333, 0.5, 0.1181], ["C", 0.5, 0.8333, 0.1181], ["C", 0.5, 0.3333, 0.1181], ["C", 0.6667, 0.6667, 0.1181], ["C", 0.8333, 0.0, 0.1181], ["C", 0.6667, 0.1667, 0.1181], ["C", 0.8333, 0.5, 0.1181], ["C", 0.0, 0.8333, 0.1181], ["C", 0.0, 0.3333, 0.1181], ["Si", 0.1667, 0.6667, 0.1575], ["Si", 0.3333, 0.0, 0.1575], ["Si", 0.1667, 0.1667, 0.1575], ["Si", 0.3333, 0.5, 0.1575], ["Si", 0.5, 0.8333, 0.1575], ["Si", 0.5, 0.3333, 0.1575], ["Si", 0.6667, 0.6667, 0.1575], ["Si", 0.8333, 0.0, 0.1575], ["Si", 0.6667, 0.1667, 0.1575], ["Si", 0.8333, 0.5, 0.1575], ["Si", 0.0, 0.8333, 0.1575], ["Si", 0.0, 0.3333, 0.1575], ["C", 1.0, 0.5, 0.1705], ["C", 0.1667, 0.8333, 0.1705], ["C", 0.0, 0.0, 0.1705], ["C", 0.1667, 0.3333, 0.1705], ["C", 0.3333, 0.6667, 0.1705], ["C", 0.3333, 0.1667, 0.1705], ["C", 0.5, 0.5, 0.1705], ["C", 0.6667, 0.8333, 0.1705], ["C", 0.5, 1.0, 0.1705], ["C", 0.6667, 0.3333, 0.1705], ["C", 0.8333, 0.6667, 0.1705], ["C", 0.8333, 0.1667, 0.1705], ["Si", 1.0, 0.5, 0.21], ["Si", 0.1667, 0.8333, 0.21], ["Si", 0.0, 0.0, 0.21], ["Si", 0.1667, 0.3333, 0.21], ["Si", 0.3333, 0.6667, 0.21], ["Si", 0.3333, 0.1667, 0.21], ["Si", 0.5, 0.5, 0.21], ["Si", 0.6667, 0.8333, 0.21], ["Si", 0.5, 1.0, 0.21], ["Si", 0.6667, 0.3333, 0.21], ["Si", 0.8333, 0.6667, 0.21], ["Si", 0.8333, 0.1667, 0.21], ["C", 0.1667, 0.6667, 0.2231], ["C", 0.3333, 0.0, 0.2231], ["C", 0.1667, 0.1667, 0.2231], ["C", 0.3333, 0.5, 0.2231], ["C", 0.5, 0.8333, 0.2231], ["C", 0.5, 0.3333, 0.2231], ["C", 0.6667, 0.6667, 0.2231], ["C", 0.8333, 0.0, 0.2231], ["C", 0.6667, 0.1667, 0.2231], ["C", 0.8333, 0.5, 0.2231], ["C", 0.0, 0.8333, 0.2231], ["C", 0.0, 0.3333, 0.2231], ["H", 0.1667, 0.6667, 0.2455], ["H", 0.3333, 0.0, 0.2455], ["H", 0.1667, 0.1667, 0.2455], ["H", 0.3333, 0.5, 0.2455], ["H", 0.5, 0.8333, 0.2455], ["H", 0.5, 0.3333, 0.2455], ["H", 0.6667, 0.6667, 0.2455], ["H", 0.8333, 0.0, 0.2455], ["H", 0.6667, 0.1667, 0.2455], ["H", 0.8333, 0.5, 0.2455], ["H", 0.0, 0.8333, 0.2455], ["H", 0.0, 0.3333, 0.2455], ["O", 0.4369, 0.2067, 0.72], ["Ta", 0.1573, 0.4051, 0.8444], ["O", 0.6865, 0.5109, 0.65], ["O", 0.1785, 0.0208, 0.9219], ["O", 0.6638, 0.8398, 0.9642], ["O", 0.6258, 0.7586, 0.7105], ["O", 0.5399, 0.9584, 0.7946], ["O", 0.3053, 0.6715, 0.6051], ["O", 0.1688, 0.3489, 0.9659], ["O", 0.9742, 0.4894, 0.7961], ["O", 0.4779, 0.3944, 0.8124], ["P", 0.6195, 0.1044, 0.8056], ["O", 0.0681, 0.5075, 0.8448], ["Ta", 0.0338, 0.5623, 0.7611], ["O", 0.6397, 0.1995, 0.9237], ["O", 0.1716, 0.3048, 0.7169], ["P", 0.1722, 0.008, 0.9519], ["O", 0.3625, 0.5814, 0.7219], ["O", 0.4399, 0.005, 0.6911], ["O", 0.7208, 0.4187, 0.821], ["O", 0.5648, 0.6613, 0.8894], ["O", 0.7555, 0.2282, 0.7903], ["Ta", 0.9844, 0.1734, 0.6951], ["O", 0.3453, 0.9434, 0.7396], ["O", 0.4791, 0.1914, 0.6515], ["O", 0.1217, 0.6965, 0.7243], ["O", 0.7948, 0.8336, 0.6432], ["P", 0.2488, 0.4349, 0.736], ["O", 0.5806, 0.945, 0.6529], ["O", 0.3109, 0.6619, 0.9667], ["P", 0.9034, 0.8151, 0.6253], ["O", 0.527, 0.0099, 0.9658], ["O", 0.7637, 0.7542, 0.7475], ["O", 0.0622, 0.2704, 0.8758], ["O", 0.9884, 0.7189, 0.921], ["O", 0.9825, 0.9607, 0.6074], ["O", 0.2102, 0.5185, 0.6472], ["O", 0.8552, 0.3139, 0.8708], ["O", 0.0234, 0.5044, 0.9662], ["O", 0.3557, 0.2021, 0.6055], ["P", 0.4758, 0.6661, 0.865], ["O", 0.8306, 0.6892, 0.604], ["O", 0.5085, 0.1773, 0.8063], ["O", 0.113, 0.2646, 0.6614], ["O", 0.1474, 0.8001, 0.6039], ["P", 0.4509, 0.0699, 0.7196], ["O", 0.8844, 0.9782, 0.7139], ["O", 0.6559, 0.8456, 0.6031], ["O", 0.1302, 0.7707, 0.7705], ["O", 0.2642, 0.8293, 0.6514], ["P", 0.5885, 0.3445, 0.8025], ["Ta", 0.8434, 0.5844, 0.6733], ["O", 0.3275, 0.5204, 0.8666], ["Ta", 0.5126, 0.358, 0.6288], ["Ta", 0.1714, 0.4937, 0.9435], ["O", 0.3457, 0.5606, 0.9232], ["P", 0.2156, 0.3809, 0.6413], ["O", 0.0322, 0.0026, 0.9662], ["O", 0.3052, 0.481, 0.8124], ["O", 0.3514, 0.4215, 0.7565], ["O", 0.0276, 0.4014, 0.9139], ["Ta", 0.5517, 0.6815, 0.9317], ["O", 0.3636, 0.3945, 0.6467], ["O", 0.0044, 0.5112, 0.605], ["P", 0.8464, 0.6388, 0.9337], ["O", 0.8581, 0.0836, 0.6639], ["O", 0.544, 0.6267, 0.7849], ["O", 0.6504, 0.3403, 0.6049], ["O", 0.1358, 0.4616, 0.7514], ["O", 0.478, 0.0044, 0.6081], ["O", 0.5744, 0.8683, 0.9205], ["O", 0.3057, 0.1427, 0.967], ["O", 0.5042, 0.3431, 0.9258], ["O", 0.6531, 0.3257, 0.9669], ["P", 0.1667, 0.8407, 0.7398], ["O", 0.6082, 0.3771, 0.7715], ["O", 0.5158, 0.5009, 0.6032], ["O", 0.1733, 0.872, 0.9662], ["O", 0.6863, 0.1443, 0.8354], ["O", 0.6088, 0.1436, 0.7322], ["Ta", 0.6744, 0.0496, 0.9381], ["O", 0.7796, 0.47, 0.9266], ["Ta", 0.5408, 0.6103, 0.7424], ["O", 0.8455, 0.733, 0.6984], ["O", 0.4673, 0.7952, 0.8589], ["O", 0.547, 0.6268, 0.837], ["O", 0.9036, 0.2666, 0.7074], ["O", 0.8222, 0.1529, 0.9658], ["O", 0.8198, 0.1405, 0.6069], ["Ta", 0.8654, 0.3372, 0.8266], ["O", 0.5846, 0.4862, 0.7254], ["O", 0.9952, 0.2666, 0.8214], ["O", 0.1048, 0.9303, 0.7316], ["O", 0.8452, 0.65, 0.9666], ["O", 0.9913, 0.558, 0.6599], ["Ta", 0.4393, 0.9988, 0.648], ["O", 0.8403, 0.1395, 0.9089], ["O", 0.851, 0.4728, 0.7457], ["O", 0.7477, 0.4189, 0.6967], ["P", 0.9384, 0.2771, 0.8922], ["Ta", 0.1472, 0.652, 0.6301], ["Ta", 0.6561, 0.3506, 0.7317], ["O", 0.9833, 0.7763, 0.6463], ["P", 0.4679, 0.5387, 0.8108], ["O", 0.7294, 0.678, 0.9259], ["O", 0.1687, 0.3348, 0.6097], ["P", 0.6284, 0.3316, 0.9346], ["O", 0.5098, 0.5498, 0.9647], ["Ta", 0.7458, 0.9844, 0.6333], ["P", 0.789, 0.8137, 0.7173]]}, "structure_after_r2scan": {"lattice_angstrom": [[9.228, 5.328, 0.0], [-9.228, 5.328, 0.0], [0.0, 0.0, 47.96]], "sites_fractional": [["Si", 0.9999, 0.5004, 0.5711], ["Si", 0.1643, 0.8265, 0.5709], ["Si", 0.9936, 0.9891, 0.5718], ["Si", 0.1685, 0.3341, 0.5744], ["Si", 0.3293, 0.6668, 0.5709], ["Si", 0.3362, 0.1701, 0.5723], ["Si", 0.5029, 0.4999, 0.5701], ["Si", 0.6605, 0.8334, 0.5696], ["Si", 0.4951, 0.9983, 0.5736], ["Si", 0.664, 0.3319, 0.571], ["Si", 0.8311, 0.6651, 0.569], ["Si", 0.8333, 0.1624, 0.5726], ["C", 0.1641, 0.6633, 0.5566], ["C", 0.3308, 0.9996, 0.5595], ["C", 0.1625, 0.1632, 0.5613], ["C", 0.3324, 0.4985, 0.5595], ["C", 0.4947, 0.8336, 0.558], ["C", 0.4993, 0.3322, 0.5568], ["C", 0.666, 0.6685, 0.5574], ["C", 0.8335, 0.9981, 0.5582], ["C", 0.6661, 0.1637, 0.56], ["C", 0.8318, 0.4981, 0.5583], ["C", 0.9996, 0.8308, 0.5577], ["C", 0.0003, 0.331, 0.5603], ["Si", 0.1663, 0.6661, 0.5184], ["Si", 0.3333, 1.0, 0.5196], ["Si", 0.1655, 0.1659, 0.5199], ["Si", 0.3324, 0.4992, 0.5194], ["Si", 0.4984, 0.8337, 0.5189], ["Si", 0.4998, 0.3327, 0.5185], ["Si", 0.6663, 0.6669, 0.5184], ["Si", 0.8339, 0.0, 0.5189], ["Si", 0.6662, 0.1655, 0.5197], ["Si", 0.8331, 0.4995, 0.5188], ["Si", 0.0003, 0.8334, 0.5185], ["Si", 0.0005, 0.3328, 0.5197], ["C", 0.1667, 0.5, 0.5059], ["C", 0.3333, 0.8333, 0.5059], ["C", 0.1667, 1.0, 0.5059], ["C", 0.3333, 0.3333, 0.5059], ["C", 0.5, 0.6667, 0.5059], ["C", 0.5, 0.1667, 0.5059], ["C", 0.6667, 0.5, 0.5059], ["C", 0.8333, 0.8333, 0.5059], ["C", 0.6667, 1.0, 0.5059], ["C", 0.8333, 0.3333, 0.5059], ["C", 0.0, 0.6667, 0.5059], ["C", 0.0, 0.1667, 0.5059], ["Si", 0.1667, 0.5, 0.4664], ["Si", 0.3333, 0.8333, 0.4664], ["Si", 0.1667, 1.0, 0.4664], ["Si", 0.3333, 0.3333, 0.4664], ["Si", 0.5, 0.6667, 0.4664], ["Si", 0.5, 0.1667, 0.4664], ["Si", 0.6667, 0.5, 0.4664], ["Si", 0.8333, 0.8333, 0.4664], ["Si", 0.6667, 1.0, 0.4664], ["Si", 0.8333, 0.3333, 0.4664], ["Si", 0.0, 0.6667, 0.4664], ["Si", 0.0, 0.1667, 0.4664], ["C", 0.1667, 0.6667, 0.4532], ["C", 0.3333, 0.0, 0.4532], ["C", 0.1667, 0.1667, 0.4532], ["C", 0.3333, 0.5, 0.4532], ["C", 0.5, 0.8333, 0.4532], ["C", 0.5, 0.3333, 0.4532], ["C", 0.6667, 0.6667, 0.4532], ["C", 0.8333, 0.0, 0.4532], ["C", 0.6667, 0.1667, 0.4532], ["C", 0.8333, 0.5, 0.4532], ["C", 0.0, 0.8333, 0.4532], ["C", 0.0, 0.3333, 0.4532], ["Si", 0.1667, 0.6667, 0.4139], ["Si", 0.3333, 0.0, 0.4139], ["Si", 0.1667, 0.1667, 0.4139], ["Si", 0.3333, 0.5, 0.4139], ["Si", 0.5, 0.8333, 0.4139], ["Si", 0.5, 0.3333, 0.4139], ["Si", 0.6667, 0.6667, 0.4139], ["Si", 0.8333, 0.0, 0.4139], ["Si", 0.6667, 0.1667, 0.4139], ["Si", 0.8333, 0.5, 0.4139], ["Si", 0.0, 0.8333, 0.4139], ["Si", 0.0, 0.3333, 0.4139], ["C", 1.0, 0.5, 0.4009], ["C", 0.1667, 0.8333, 0.4009], ["C", 0.0, 0.0, 0.4009], ["C", 0.1667, 0.3333, 0.4009], ["C", 0.3333, 0.6667, 0.4009], ["C", 0.3333, 0.1667, 0.4009], ["C", 0.5, 0.5, 0.4009], ["C", 0.6667, 0.8333, 0.4009], ["C", 0.5, 1.0, 0.4009], ["C", 0.6667, 0.3333, 0.4009], ["C", 0.8333, 0.6667, 0.4009], ["C", 0.8333, 0.1667, 0.4009], ["Si", 1.0, 0.5, 0.3614], ["Si", 0.1667, 0.8333, 0.3614], ["Si", 0.0, 0.0, 0.3614], ["Si", 0.1667, 0.3333, 0.3614], ["Si", 0.3333, 0.6667, 0.3614], ["Si", 0.3333, 0.1667, 0.3614], ["Si", 0.5, 0.5, 0.3614], ["Si", 0.6667, 0.8333, 0.3614], ["Si", 0.5, 1.0, 0.3614], ["Si", 0.6667, 0.3333, 0.3614], ["Si", 0.8333, 0.6667, 0.3614], ["Si", 0.8333, 0.1667, 0.3614], ["C", 0.1667, 0.6667, 0.3482], ["C", 0.3333, 0.0, 0.3482], ["C", 0.1667, 0.1667, 0.3482], ["C", 0.3333, 0.5, 0.3482], ["C", 0.5, 0.8333, 0.3482], ["C", 0.5, 0.3333, 0.3482], ["C", 0.6667, 0.6667, 0.3482], ["C", 0.8333, 0.0, 0.3482], ["C", 0.6667, 0.1667, 0.3482], ["C", 0.8333, 0.5, 0.3482], ["C", 0.0, 0.8333, 0.3482], ["C", 0.0, 0.3333, 0.3482], ["H", 0.1667, 0.6667, 0.3259], ["H", 0.3333, 0.0, 0.3259], ["H", 0.1667, 0.1667, 0.3259], ["H", 0.3333, 0.5, 0.3259], ["H", 0.5, 0.8333, 0.3259], ["H", 0.5, 0.3333, 0.3259], ["H", 0.6667, 0.6667, 0.3259], ["H", 0.8333, 0.0, 0.3259], ["H", 0.6667, 0.1667, 0.3259], ["H", 0.8333, 0.5, 0.3259], ["H", 0.0, 0.8333, 0.3259], ["H", 0.0, 0.3333, 0.3259], ["Si", 0.0034, 0.502, 0.0], ["Si", 0.1691, 0.8395, 0.0004], ["Si", 0.0035, 0.0005, 0.0004], ["Si", 0.1685, 0.3355, 0.0009], ["Si", 0.3316, 0.6691, 0.0004], ["Si", 0.3322, 0.1664, 0.0007], ["Si", 0.5022, 0.5098, 0.9981], ["Si", 0.668, 0.8344, 0.9986], ["Si", 0.5044, 0.0018, 0.9997], ["Si", 0.6654, 0.3326, 0.0005], ["Si", 0.8366, 0.6647, 0.0003], ["Si", 0.834, 0.166, 0.0003], ["C", 0.1666, 0.6713, 0.0131], ["C", 0.338, 0.0026, 0.0133], ["C", 0.1673, 0.1687, 0.0135], ["C", 0.3345, 0.5027, 0.0131], ["C", 0.5013, 0.8338, 0.0126], ["C", 0.4991, 0.3376, 0.0114], ["C", 0.6709, 0.6694, 0.0122], ["C", 0.8355, 0.9997, 0.0123], ["C", 0.6683, 0.1681, 0.0134], ["C", 0.834, 0.4978, 0.013], ["C", 0.0004, 0.8333, 0.0134], ["C", 0.0006, 0.3336, 0.013], ["Si", 0.1665, 0.6679, 0.0524], ["Si", 0.3345, 0.0001, 0.0525], ["Si", 0.1665, 0.1672, 0.0527], ["Si", 0.3339, 0.5004, 0.0523], ["Si", 0.5001, 0.8332, 0.0521], ["Si", 0.4993, 0.3344, 0.0519], ["Si", 0.6674, 0.6673, 0.052], ["Si", 0.8337, 0.9994, 0.0521], ["Si", 0.6668, 0.1667, 0.0525], ["Si", 0.8336, 0.4992, 0.0524], ["Si", 0.9996, 0.8329, 0.0526], ["Si", 0.9997, 0.3331, 0.0524], ["C", 0.1667, 0.5, 0.0655], ["C", 0.3333, 0.8333, 0.0655], ["C", 0.1667, 1.0, 0.0655], ["C", 0.3333, 0.3333, 0.0655], ["C", 0.5, 0.6667, 0.0655], ["C", 0.5, 0.1667, 0.0655], ["C", 0.6667, 0.5, 0.0655], ["C", 0.8333, 0.8333, 0.0655], ["C", 0.6667, 1.0, 0.0655], ["C", 0.8333, 0.3333, 0.0655], ["C", 0.0, 0.6667, 0.0655], ["C", 0.0, 0.1667, 0.0655], ["Si", 0.1667, 0.5, 0.105], ["Si", 0.3333, 0.8333, 0.105], ["Si", 0.1667, 1.0, 0.105], ["Si", 0.3333, 0.3333, 0.105], ["Si", 0.5, 0.6667, 0.105], ["Si", 0.5, 0.1667, 0.105], ["Si", 0.6667, 0.5, 0.105], ["Si", 0.8333, 0.8333, 0.105], ["Si", 0.6667, 1.0, 0.105], ["Si", 0.8333, 0.3333, 0.105], ["Si", 0.0, 0.6667, 0.105], ["Si", 0.0, 0.1667, 0.105], ["C", 0.1667, 0.6667, 0.1181], ["C", 0.3333, 0.0, 0.1181], ["C", 0.1667, 0.1667, 0.1181], ["C", 0.3333, 0.5, 0.1181], ["C", 0.5, 0.8333, 0.1181], ["C", 0.5, 0.3333, 0.1181], ["C", 0.6667, 0.6667, 0.1181], ["C", 0.8333, 0.0, 0.1181], ["C", 0.6667, 0.1667, 0.1181], ["C", 0.8333, 0.5, 0.1181], ["C", 0.0, 0.8333, 0.1181], ["C", 0.0, 0.3333, 0.1181], ["Si", 0.1667, 0.6667, 0.1575], ["Si", 0.3333, 0.0, 0.1575], ["Si", 0.1667, 0.1667, 0.1575], ["Si", 0.3333, 0.5, 0.1575], ["Si", 0.5, 0.8333, 0.1575], ["Si", 0.5, 0.3333, 0.1575], ["Si", 0.6667, 0.6667, 0.1575], ["Si", 0.8333, 0.0, 0.1575], ["Si", 0.6667, 0.1667, 0.1575], ["Si", 0.8333, 0.5, 0.1575], ["Si", 0.0, 0.8333, 0.1575], ["Si", 0.0, 0.3333, 0.1575], ["C", 1.0, 0.5, 0.1705], ["C", 0.1667, 0.8333, 0.1705], ["C", 0.0, 0.0, 0.1705], ["C", 0.1667, 0.3333, 0.1705], ["C", 0.3333, 0.6667, 0.1705], ["C", 0.3333, 0.1667, 0.1705], ["C", 0.5, 0.5, 0.1705], ["C", 0.6667, 0.8333, 0.1705], ["C", 0.5, 1.0, 0.1705], ["C", 0.6667, 0.3333, 0.1705], ["C", 0.8333, 0.6667, 0.1705], ["C", 0.8333, 0.1667, 0.1705], ["Si", 1.0, 0.5, 0.21], ["Si", 0.1667, 0.8333, 0.21], ["Si", 0.0, 0.0, 0.21], ["Si", 0.1667, 0.3333, 0.21], ["Si", 0.3333, 0.6667, 0.21], ["Si", 0.3333, 0.1667, 0.21], ["Si", 0.5, 0.5, 0.21], ["Si", 0.6667, 0.8333, 0.21], ["Si", 0.5, 1.0, 0.21], ["Si", 0.6667, 0.3333, 0.21], ["Si", 0.8333, 0.6667, 0.21], ["Si", 0.8333, 0.1667, 0.21], ["C", 0.1667, 0.6667, 0.2231], ["C", 0.3333, 0.0, 0.2231], ["C", 0.1667, 0.1667, 0.2231], ["C", 0.3333, 0.5, 0.2231], ["C", 0.5, 0.8333, 0.2231], ["C", 0.5, 0.3333, 0.2231], ["C", 0.6667, 0.6667, 0.2231], ["C", 0.8333, 0.0, 0.2231], ["C", 0.6667, 0.1667, 0.2231], ["C", 0.8333, 0.5, 0.2231], ["C", 0.0, 0.8333, 0.2231], ["C", 0.0, 0.3333, 0.2231], ["H", 0.1667, 0.6667, 0.2455], ["H", 0.3333, 0.0, 0.2455], ["H", 0.1667, 0.1667, 0.2455], ["H", 0.3333, 0.5, 0.2455], ["H", 0.5, 0.8333, 0.2455], ["H", 0.5, 0.3333, 0.2455], ["H", 0.6667, 0.6667, 0.2455], ["H", 0.8333, 0.0, 0.2455], ["H", 0.6667, 0.1667, 0.2455], ["H", 0.8333, 0.5, 0.2455], ["H", 0.0, 0.8333, 0.2455], ["H", 0.0, 0.3333, 0.2455], ["O", 0.4635, 0.191, 0.7237], ["Ta", 0.1837, 0.3844, 0.8478], ["O", 0.6905, 0.4948, 0.6511], ["O", 0.1771, 0.0171, 0.9221], ["O", 0.664, 0.8412, 0.9642], ["O", 0.643, 0.7398, 0.7133], ["O", 0.5793, 0.9305, 0.7933], ["O", 0.313, 0.6735, 0.6044], ["O", 0.1719, 0.349, 0.9659], ["O", 0.0032, 0.4625, 0.7973], ["O", 0.4994, 0.354, 0.8125], ["P", 0.6546, 0.0754, 0.8049], ["O", 0.0816, 0.4758, 0.8472], ["Ta", 0.0638, 0.5402, 0.7625], ["O", 0.6546, 0.1986, 0.9237], ["O", 0.1872, 0.2781, 0.7169], ["P", 0.1713, 0.0062, 0.952], ["O", 0.3847, 0.5516, 0.7223], ["O", 0.4513, 0.9931, 0.6918], ["O", 0.744, 0.3838, 0.8223], ["O", 0.5668, 0.6365, 0.8904], ["O", 0.7924, 0.2013, 0.7907], ["Ta", 0.0045, 0.1506, 0.6939], ["O", 0.3773, 0.9256, 0.7414], ["O", 0.4802, 0.1856, 0.652], ["O", 0.1713, 0.67, 0.726], ["O", 0.7632, 0.7942, 0.6406], ["P", 0.2698, 0.4066, 0.7364], ["O", 0.6214, 0.9818, 0.6541], ["O", 0.3149, 0.6586, 0.9665], ["P", 0.8888, 0.7952, 0.6254], ["O", 0.5267, 0.0074, 0.9656], ["O", 0.7848, 0.735, 0.7495], ["O", 0.0775, 0.2579, 0.88], ["O", 0.9897, 0.7172, 0.9206], ["O", 0.9625, 0.9454, 0.608], ["O", 0.2247, 0.5238, 0.6469], ["O", 0.8633, 0.2872, 0.8712], ["O", 0.0264, 0.5046, 0.9663], ["O", 0.3591, 0.2003, 0.6056], ["P", 0.4615, 0.575, 0.8665], ["O", 0.8353, 0.6728, 0.6036], ["O", 0.5403, 0.1446, 0.8044], ["O", 0.1235, 0.2701, 0.6614], ["O", 0.151, 0.8006, 0.6043], ["P", 0.4752, 0.0534, 0.7208], ["O", 0.9051, 0.9592, 0.7156], ["O", 0.6524, 0.8518, 0.6027], ["O", 0.1498, 0.75, 0.7702], ["O", 0.2816, 0.8289, 0.651], ["P", 0.6155, 0.3124, 0.8028], ["Ta", 0.852, 0.5719, 0.6735], ["O", 0.3597, 0.4093, 0.8694], ["Ta", 0.5171, 0.3536, 0.6286], ["Ta", 0.1723, 0.492, 0.9439], ["O", 0.3439, 0.5571, 0.9221], ["P", 0.226, 0.3845, 0.6411], ["O", 0.0314, 0.001, 0.9661], ["O", 0.3241, 0.4411, 0.8137], ["O", 0.3722, 0.3903, 0.7565], ["O", 0.0228, 0.388, 0.9152], ["Ta", 0.5497, 0.6748, 0.932], ["O", 0.3726, 0.3958, 0.6467], ["O", 0.0115, 0.5114, 0.605], ["P", 0.8492, 0.6388, 0.9339], ["O", 0.8987, 0.0432, 0.6615], ["O", 0.5646, 0.5889, 0.7867], ["O", 0.6535, 0.3352, 0.6048], ["O", 0.1588, 0.4324, 0.7525], ["O", 0.4843, 0.0016, 0.6082], ["O", 0.5724, 0.8593, 0.9199], ["O", 0.3046, 0.1414, 0.9669], ["O", 0.5091, 0.3321, 0.9246], ["O", 0.6559, 0.3234, 0.9667], ["P", 0.2, 0.8137, 0.7393], ["O", 0.6454, 0.3576, 0.7724], ["O", 0.5233, 0.4984, 0.6034], ["O", 0.1732, 0.8708, 0.9662], ["O", 0.714, 0.1109, 0.8352], ["O", 0.6376, 0.1244, 0.7311], ["Ta", 0.676, 0.0397, 0.9391], ["O", 0.7829, 0.4705, 0.9264], ["Ta", 0.5618, 0.5842, 0.7442], ["O", 0.8584, 0.7132, 0.7001], ["O", 0.3758, 0.6419, 0.8565], ["O", 0.5644, 0.5808, 0.839], ["O", 0.9079, 0.231, 0.704], ["O", 0.8231, 0.1495, 0.9663], ["O", 0.8364, 0.1423, 0.6071], ["Ta", 0.8931, 0.3104, 0.828], ["O", 0.6142, 0.4675, 0.7272], ["O", 0.0287, 0.2416, 0.8254], ["O", 0.136, 0.8948, 0.7273], ["O", 0.8509, 0.6481, 0.9667], ["O", 0.0064, 0.5605, 0.6596], ["Ta", 0.456, 0.0009, 0.6483], ["O", 0.8477, 0.1206, 0.9105], ["O", 0.8852, 0.4523, 0.7454], ["O", 0.7681, 0.402, 0.6966], ["P", 0.9468, 0.2593, 0.8942], ["Ta", 0.1586, 0.6548, 0.6293], ["Ta", 0.6874, 0.3314, 0.7321], ["O", 0.9765, 0.7714, 0.647], ["P", 0.4855, 0.4968, 0.8121], ["O", 0.7349, 0.6833, 0.9273], ["O", 0.1772, 0.3369, 0.6098], ["P", 0.6355, 0.3268, 0.9343], ["O", 0.5091, 0.5453, 0.9646], ["Ta", 0.7646, 0.9816, 0.6325], ["P", 0.8066, 0.7966, 0.7196]]}, "definitions": "The barrier for holes is the channel's valence edge less the insulator's, and that for electrons is the insulator's conduction edge less the channel's. By our own rule, the glass's valence edge passes over one filled level for every 20 anions, which in oxides usually puts it 0.2 to 0.7 eV under the highest, and with nitrogen can put it further. Its conduction edge passes over up to as many empty levels that are spread over fewer than ten atoms.", "run_times": ["r²SCAN and HSE06 on the channel's crystal (8 atoms): 8 s on 16 vCPUs (Intel Xeon).", "melt, quench and vibrations of the glass with PET-MAD, 6 runs (105 atoms): 805 to 1,474 s each on 4 vCPUs (AMD EPYC, Intel Xeon).", "r²SCAN relaxation of the glass in the DFT code, 6 runs (105 atoms): 225 to 546 s each on 16 vCPUs (AMD EPYC, Intel Xeon).", "levels of the glass in the DFT code, once with HSE06 and twice with dielectric-dependent PBE0, 6 runs (105 atoms): 241 to 330 s each on 16 vCPUs (AMD EPYC).", "melt and quench of the insulator on the channel with PET-MAD, 10 runs (278 atoms): 673 to 1,725 s each on 16 vCPUs (AMD EPYC, Intel Xeon).", "r²SCAN relaxation of the stack in the DFT code, 10 runs (374 atoms): 181 to 528 s each on 16 vCPUs (AMD EPYC, Intel Xeon)."]}